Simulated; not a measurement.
{"material": "amorphous SiO₂/largely crystalline HfO₂ with an oxide layer of 50% Ba and 50% La", "family": "dipole layers between amorphous silica and largely crystalline hafnia", "design": {"dopant": "Ba", "codopant": "La", "share": 50}, "added_cations_1e14_per_cm2": {"Ba": 3.63, "La": 3.63}, "method": "Learned potentials made this structure. NEP89 quenched the two films, and PET-MAD relaxed them, and then, with every mass set to 25 u, melted the middle of the stack at 5000 K, held it at 3200 K for 4.5 ps, cooled it to 1400 K in 9 ps and then to 100 K, and relaxed it. r²SCAN at 500 eV (PAW, Γ point, dipole correction) then relaxed it for up to 12 steps, towards 0.12 eV/Å. Atoms tagged 0 stayed where the potentials put them, and those tagged 2 moved as one body. The undoped stacks' and crystalline oxides' values were calculated beforehand in the DFT code, with the same PAW files. A threshold shift is the vacuum step of a blank, which is the same stack with a layer of HfO₂, less this stack's.", "check_against_measurements": "This method missed its check: for six elements, differences between mean shifts were 0.32 V off, where 0.25 was allowed and predicting no change gives 0.44. That supports a large change's direction, and not its size. The other quantities are unchecked. No measured shift was compared for Ba.", "limits": "There is no silicon channel, gate metal or fixed charge, and the layer was put at the interface by hand. The potentials have no explicit long-range electrostatics. PET-MAD's energies favour large dipoles more than r²SCAN's do, so it probably exaggerates differences between layers. The slab's free faces can set its gap. The melt's height is fixed by an assumed volume for each oxide, which the added thickness mostly repeats.", "note": "This is one small glass. Its step scatters from glass to glass by 0.6 to 1.2 V, depending on the layer, so only the mean of many is a prediction. A state's shares are as the DFT code divides it among the atoms, and another division would give other shares.", "zero_of_the_shifts": "The blank only adds HfO₂ to HfO₂, which should shift nothing, yet its vacuum step lies 0.26 ± 0.05 V from that of the stack with no layer, for an unknown cause. So the zero of these shifts is unsure by about that much, and those from the blank were mostly more negative than the measured ones.", "threshold_shift_of_all_cells_V": {"mean": -1.017, "standard_error": 0.071, "cells": 128, "mean_from_the_stack_with_no_layer": -0.752}, "r2SCAN": {"vacuum_step_hafnia_less_silica_eV": -0.3, "slab_gap_eV": 3.605, "highest_filled_state_shares": {"Si": 0.0, "O": 0.92, "Hf": 0.03, "Ba": 0.0, "La": 0.04}, "lowest_empty_state_shares": {"Si": 0.39, "O": 0.55, "Hf": 0.0, "Ba": 0.05, "La": 0.01}, "threshold_shift_V": -1.179, "largest_force_left_eV_per_angstrom": 0.076, "dopants": {"Ba": {"effective_coordination_number": 4.92, "oxygen_bond_angstrom": 2.677, "share_of_its_oxygens_on_Si": 0.53, "share_of_its_oxygens_on_Hf": 0.63}, "La": {"effective_coordination_number": 5.07, "oxygen_bond_angstrom": 2.399, "share_of_its_oxygens_on_Si": 0.22, "share_of_its_oxygens_on_Hf": 0.78}}, "Si_O_Si_bridges": 44, "oxygens_on_one_Si": 8, "O_O_bonds": 0}, "structure_from_the_learned_potentials": {"cell_angstrom": [10.5, 10.5, 30.0], "elements": "Si O Si O O O O O O Si O O Si O O O Si O O O Si O O O Si O O O O O Si O Si Si Si Si Si Si O O O O O Si Si O O O Si O O Si O Si Si O O Si O Si O O O O Si O O O O O Si O O Hf O O O O O O O O Hf Hf O Hf O O Hf O O O O O O O O O Hf Hf Hf Hf Hf Hf Hf O Hf O O O O O Hf Hf Hf Hf O O O Hf O O O Hf O O O Hf O O O O O Hf Hf O O O O Hf O Hf O O Ba La La Ba O O O O O Ba O O O Ba O La O La", "tags": "001010011000010001111111000001010000111000110110110101100110010001101110211221221112112121212112221212111221111211212211222211222212122112121221111111111111111111", "positions_angstrom": [[4.132, 8.754, 6.123], [2.688, 8.373, 5.422], [0.522, 10.103, 11.151], [7.721, 10.191, 6.484], [9.978, 6.453, 11.963], [3.812, 10.216, 6.731], [1.936, 1.716, 6.242], [4.221, 3.133, 10.587], [4.778, 8.601, 16.737], [5.612, 3.394, 6.835], [0.353, 2.418, 8.332], [10.269, 0.332, 6.838], [8.254, 7.881, 8.659], [9.211, 2.827, 10.565], [8.756, 3.938, 8.094], [3.432, 5.638, 8.542], [9.342, 2.672, 8.925], [2.387, 2.39, 12.249], [0.622, 8.524, 11.171], [6.594, 3.834, 11.129], [5.071, 4.582, 15.312], [5.258, 5.68, 10.16], [8.035, 1.124, 12.539], [1.768, 6.384, 10.452], [0.407, 1.832, 6.793], [3.043, 1.366, 8.511], [9.001, 9.326, 8.642], [4.945, 4.82, 6.412], [0.233, 7.231, 5.743], [1.314, 0.129, 9.867], [9.237, 6.753, 6.181], [3.249, 8.777, 9.564], [8.638, 3.799, 6.467], [2.546, 6.866, 9.166], [3.883, 5.871, 6.986], [1.753, 7.31, 6.269], [1.004, 7.085, 11.757], [8.075, 10.186, 11.638], [3.719, 0.484, 10.849], [9.83, 2.774, 5.966], [2.514, 5.866, 6.091], [5.71, 3.415, 8.439], [10.351, 2.448, 12.938], [1.275, 1.677, 13.175], [7.04, 8.724, 6.265], [4.837, 1.606, 12.823], [1.112, 0.137, 12.586], [8.46, 1.379, 8.447], [5.398, 4.103, 9.974], [9.508, 0.052, 10.948], [4.424, 7.41, 7.011], [8.537, 7.186, 11.741], [5.634, 8.903, 5.461], [6.877, 4.626, 12.514], [8.921, 2.487, 12.15], [9.16, 6.843, 7.804], [8.917, 5.226, 5.754], [3.861, 1.946, 11.624], [8.086, 7.323, 10.166], [3.354, 1.25, 6.943], [6.888, 8.104, 7.787], [1.918, 7.032, 13.026], [7.098, 3.296, 6.17], [4.581, 2.198, 6.431], [8.854, 0.055, 7.597], [1.607, 1.562, 14.739], [6.779, 9.978, 10.804], [1.863, 7.658, 7.888], [8.38, 8.682, 12.398], [7.408, 6.188, 12.397], [2.894, 10.485, 9.552], [8.114, 7.74, 5.519], [9.259, 1.542, 24.524], [8.601, 10.137, 20.06], [7.624, 5.227, 20.991], [6.45, 1.54, 24.574], [9.26, 5.045, 24.522], [0.247, 6.082, 20.044], [1.52, 3.291, 22.763], [4.015, 8.541, 24.525], [6.523, 10.072, 19.893], [2.853, 5.147, 20.987], [3.643, 7.125, 17.334], [0.054, 10.289, 24.151], [9.496, 8.277, 18.781], [10.386, 2.348, 20.632], [4.01, 1.547, 24.52], [8.773, 5.216, 18.592], [7.887, 1.542, 23.052], [8.299, 1.57, 20.911], [4.051, 6.79, 22.566], [2.148, 7.481, 16.066], [9.266, 8.543, 24.525], [1.339, 3.43, 19.812], [3.627, 2.982, 18.241], [4.007, 5.045, 24.526], [6.449, 5.04, 24.576], [4.045, 3.298, 22.566], [0.299, 4.621, 18.306], [5.304, 6.791, 24.151], [0.397, 7.903, 17.248], [2.639, 5.043, 23.05], [2.799, 2.24, 16.644], [2.131, 6.828, 20.123], [5.617, 6.395, 20.52], [6.77, 3.292, 22.762], [0.057, 6.792, 24.147], [5.711, 4.674, 13.688], [5.215, 4.624, 19.919], [8.12, 8.418, 21.024], [0.156, 0.447, 20.086], [9.296, 3.29, 22.568], [3.514, 3.328, 20.164], [4.925, 0.296, 20.721], [7.887, 5.042, 23.051], [8.834, 6.727, 20.073], [9.299, 10.29, 22.567], [1.2, 5.042, 24.573], [4.014, 10.335, 19.071], [2.042, 10.278, 19.428], [1.2, 1.54, 24.578], [6.456, 8.543, 24.577], [6.773, 10.291, 22.759], [5.299, 3.292, 24.149], [10.467, 9.392, 16.101], [8.344, 0.32, 18.252], [6.775, 6.793, 22.765], [5.307, 10.29, 24.15], [1.523, 10.292, 22.763], [4.05, 10.288, 22.568], [6.851, 6.973, 19.162], [9.3, 6.793, 22.565], [1.902, 8.444, 18.523], [2.642, 8.543, 23.051], [2.636, 1.542, 23.052], [2.786, 1.397, 20.88], [5.334, 2.13, 20.36], [1.526, 6.793, 22.757], [6.333, 3.905, 16.067], [0.05, 3.29, 24.151], [10.248, 6.1, 16.664], [7.892, 8.542, 23.052], [1.206, 8.54, 24.574], [2.384, 8.687, 20.961], [1.425, 5.203, 14.814], [9.792, 0.996, 16.69], [7.22, 3.386, 19.565], [5.275, 8.018, 11.018], [2.076, 5.84, 18.245], [4.124, 7.134, 19.398], [4.38, 1.037, 16.051], [7.547, 0.741, 15.799], [3.712, 3.707, 15.264], [2.732, 9.574, 14.826], [9.553, 2.889, 18.97], [0.974, 3.406, 16.816], [8.116, 3.65, 13.03], [7.53, 6.33, 16.742], [4.742, 6.005, 16.004], [6.21, 1.918, 14.55], [1.749, 0.737, 17.649], [5.968, 10.354, 17.484]]}, "structure_after_r2SCAN": {"cell_angstrom": [10.5, 10.5, 30.0], "elements": "Si O Si O O O O O O Si O O Si O O O Si O O O Si O O O Si O O O O O Si O Si Si Si Si Si Si O O O O O Si Si O O O Si O O Si O Si Si O O Si O Si O O O O Si O O O O O Si O O Hf O O O O O O O O Hf Hf O Hf O O Hf O O O O O O O O O Hf Hf Hf Hf Hf Hf Hf O Hf O O O O O Hf Hf Hf Hf O O O Hf O O O Hf O O O Hf O O O O O Hf Hf O O O O Hf O Hf O O Ba La La Ba O O O O O Ba O O O Ba O La O La", "tags": "001010011000010001111111000001010000111000110110110101100110010001101110211221221112112121212112221212111221111211212211222211222212122112121221111111111111111111", "positions_angstrom": [[4.132, 8.754, 6.123], [2.688, 8.373, 5.422], [0.544, 9.987, 10.973], [7.721, 10.191, 6.484], [10.047, 6.421, 11.996], [3.812, 10.216, 6.731], [1.936, 1.716, 6.242], [4.419, 2.982, 10.626], [5.337, 8.317, 16.359], [5.612, 3.394, 6.835], [0.353, 2.418, 8.332], [10.269, 0.332, 6.838], [8.254, 7.881, 8.659], [9.346, 2.821, 10.539], [8.756, 3.938, 8.094], [3.432, 5.638, 8.542], [9.342, 2.672, 8.925], [2.488, 2.236, 12.096], [0.518, 8.406, 10.935], [6.81, 3.809, 10.99], [5.434, 4.335, 15.148], [5.256, 5.591, 10.216], [8.092, 1.101, 12.395], [1.746, 6.28, 10.4], [0.407, 1.832, 6.793], [3.043, 1.366, 8.511], [9.001, 9.326, 8.642], [4.945, 4.82, 6.412], [0.233, 7.231, 5.743], [1.34, -0.015, 9.68], [9.237, 6.753, 6.181], [3.258, 8.611, 9.563], [8.638, 3.799, 6.467], [2.546, 6.866, 9.166], [3.883, 5.871, 6.986], [1.753, 7.31, 6.269], [1.038, 7.072, 11.67], [8.141, 10.149, 11.529], [3.803, 0.322, 10.732], [9.83, 2.774, 5.966], [2.514, 5.866, 6.091], [5.71, 3.415, 8.439], [10.48, 2.234, 12.891], [1.418, 1.463, 13.021], [7.04, 8.724, 6.265], [4.89, 1.265, 12.765], [1.229, -0.043, 12.374], [8.46, 1.379, 8.447], [5.489, 4.034, 9.986], [9.566, 0.05, 10.842], [4.424, 7.41, 7.011], [8.625, 7.172, 11.717], [5.634, 8.903, 5.461], [7.083, 4.564, 12.395], [9.074, 2.414, 12.092], [9.16, 6.843, 7.804], [8.917, 5.226, 5.754], [3.985, 1.753, 11.568], [8.135, 7.284, 10.151], [3.354, 1.25, 6.943], [6.888, 8.104, 7.787], [2.046, 7.174, 12.864], [7.098, 3.296, 6.17], [4.581, 2.198, 6.431], [8.854, 0.055, 7.597], [1.853, 1.274, 14.542], [6.858, 9.897, 10.687], [1.863, 7.658, 7.888], [8.462, 8.681, 12.345], [7.513, 6.157, 12.363], [2.928, 10.386, 9.467], [8.114, 7.74, 5.519], [9.878, 1.237, 24.178], [9.169, 9.829, 19.696], [8.193, 4.93, 20.646], [7.069, 1.235, 24.228], [9.879, 4.74, 24.176], [0.763, 5.798, 19.698], [2.139, 2.986, 22.417], [4.634, 8.236, 24.179], [7.081, 9.755, 19.555], [3.427, 4.854, 20.644], [4.104, 6.967, 17.075], [0.673, 9.984, 23.805], [9.986, 8.015, 18.433], [10.948, 2.054, 20.295], [4.629, 1.242, 24.174], [9.283, 4.937, 18.216], [8.506, 1.237, 22.706], [8.884, 1.269, 20.569], [4.67, 6.485, 22.22], [2.625, 7.272, 15.764], [9.884, 8.238, 24.179], [1.901, 3.137, 19.478], [4.154, 2.689, 17.917], [4.626, 4.74, 24.18], [7.068, 4.735, 24.23], [4.664, 2.993, 22.22], [0.817, 4.353, 17.987], [5.923, 6.486, 23.805], [0.874, 7.66, 16.904], [3.257, 4.738, 22.704], [3.232, 1.956, 16.395], [2.651, 6.521, 19.811], [6.138, 6.08, 20.192], [7.389, 2.987, 22.416], [0.676, 6.486, 23.801], [5.905, 4.509, 13.513], [5.765, 4.322, 19.554], [8.697, 8.122, 20.684], [0.712, 0.151, 19.752], [9.915, 2.985, 22.222], [4.075, 3.035, 19.829], [5.492, -0.003, 20.364], [8.506, 4.737, 22.705], [9.347, 6.436, 19.714], [9.918, 9.985, 22.221], [1.819, 4.737, 24.227], [4.555, 10.017, 18.735], [2.585, 9.979, 19.116], [1.818, 1.235, 24.232], [7.075, 8.238, 24.231], [7.392, 9.986, 22.413], [5.918, 2.987, 23.803], [10.918, 9.131, 15.741], [8.868, 0.079, 17.916], [7.394, 6.488, 22.419], [5.926, 9.985, 23.804], [2.142, 9.987, 22.417], [4.668, 9.983, 22.222], [7.367, 6.68, 18.832], [9.918, 6.488, 22.219], [2.4, 8.151, 18.206], [3.261, 8.238, 22.705], [3.255, 1.237, 22.706], [3.37, 1.091, 20.538], [5.894, 1.817, 19.953], [2.145, 6.488, 22.411], [6.747, 3.688, 15.826], [0.669, 2.985, 23.805], [10.754, 5.862, 16.321], [8.51, 8.237, 22.706], [1.825, 8.235, 24.228], [2.958, 8.386, 20.621], [1.967, 5.035, 14.561], [10.249, 0.765, 16.309], [7.786, 3.081, 19.23], [5.345, 7.947, 11.004], [2.599, 5.563, 17.919], [4.65, 6.848, 19.096], [4.793, 0.742, 15.771], [7.955, 0.549, 15.471], [4.121, 3.405, 15.051], [3.055, 9.373, 14.524], [10.12, 2.623, 18.641], [1.464, 3.164, 16.485], [8.342, 3.63, 12.927], [7.994, 6.072, 16.407], [5.109, 5.731, 15.84], [6.454, 1.704, 14.356], [2.222, 0.42, 17.339], [6.496, 10.057, 17.159]]}, "run_times": ["melt and quench of 2 cells with the learned potential PET-MAD, 64 runs (162 atoms): 1,986 to 5,332 s each on 4 vCPUs (AMD EPYC, Intel Xeon).", "r²SCAN relaxation, 128 runs (162 atoms): 138 to 1,000 s each on 16 vCPUs (AMD EPYC, Intel Xeon).", "HSE06 single point, 4 runs (162 atoms): 457 to 751 s each on 16 vCPUs (AMD EPYC)."]}